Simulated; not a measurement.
{"formula": "MgCuAs2", "space_group": "Fmmm", "property": "electric field gradients and quadrupole couplings", "method": {"name": "r²SCAN", "program": "dft", "known_error": "In our tests on 74 crystals, 83 quadrupole couplings of various elements lay typically 10% from the measured ones, and within 25% four times in five, though small ones can be far off."}, "notes": ["The gradients are for atoms at rest. Vzz is the tensor's principal value of largest size. A coupling is the size of eQVzz/h, for the isotope's tabulated quadrupole moment Q (Stone, IAEA, INDC(NDS)-0833, 2021). A site's number counts its element's sites in the structure's order."], "caution": "Some of these results are doubtful; see the notes after them.", "values": {"sites": {"Mg": {"Vzz_1e21_V_per_m2": 0.28, "asymmetry": 0.84, "isotope": "25Mg", "quadrupole_coupling_size_MHz": 1.35, "highest_NQR_line_MHz": 0.367}, "Cu": {"Vzz_1e21_V_per_m2": -1.18, "asymmetry": 0.87, "Vzz_axis": "along a (towards a neighbouring Cu)", "isotope": "63Cu", "quadrupole_coupling_size_MHz": 6.28, "highest_NQR_line_MHz": 3.51}, "As1": {"Vzz_1e21_V_per_m2": -11.8, "asymmetry": 0.31, "isotope": "75As", "quadrupole_coupling_size_MHz": 88.6, "highest_NQR_line_MHz": 45.0}, "As2": {"Vzz_1e21_V_per_m2": 4.21, "asymmetry": 0.99, "isotope": "75As", "quadrupole_coupling_size_MHz": 31.7, "highest_NQR_line_MHz": 18.2}}}, "structure": {"cell": {"a": 5.319, "b": 5.638, "c": 19.252}, "sites": [["Mg", "8i", 0, 0, 0.1336], ["Cu", "8f", 0.25, 0.25, 0.25], ["As", "8h", 0, 0.2149, 0], ["As", "8i", 0, 0, 0.3329]], "relaxed_in": "r²SCAN", "starting_structure": "a calculated one from the Alexandria database"}, "ground_state": {"method": "r²SCAN", "program": "dft", "energy_above_hull_meV_per_atom": 130, "magnetic_order": "none"}, "notes_on_the_results": {"notes": ["By Löwdin's projections, Cu's d orbitals hold 9.77 electrons, and dxy + dx²−y² − (dxz + dyz)/2 − dz² is −0.01, with z along the axis of Vzz. These counts move charge from anions to cations, so they compare only between sites with like neighbours, and to about 0.03 electron. A positive imbalance makes Vzz more positive, but uneven p orbitals, which aren't counted, often outweigh it.", "At Mg, As1 and As2, a coarser mesh of k-points may change the gradient by up to a quarter, or by 0.04 × 10²¹ V/m² where it is small.", "Where the asymmetry is near 1, Vzz's sign and axis say little."]}, "run_times": {"this_property": ["r²SCAN single point with electric field gradients, 2 runs (8 atoms): 12 s (1,440 k-points) and 20 s (3,087 k-points) on 16 vCPUs (AMD EPYC).", "r²SCAN single point (8 atoms, 675 k-points): 34 s on 4 vCPUs (Intel Xeon).", "Together these used 11 vCPU-minutes."]}}